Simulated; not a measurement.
{"formula": "Ti4C2AsS", "space_group": "P-6m2", "property": "orbital make-up of the electronic states", "method": {"name": "r²SCAN, with Löwdin's projections of the states", "program": "our DFT code", "known_error": "In our tests on 61 crystals, our DFT code and VASP agreed within 0.05 eV on a centre and 1 point on a share nine times in ten, but another choice of orbitals often changes a share by 10 to 60% of itself, and typically moves a centre by 0.1 eV, or by 0.3 for an early metal's d and 0.7 for a metal's p."}, "notes": ["Our DFT code projects the states on free atoms' orbitals, made orthogonal by Löwdin's method, and our own script averages over energy, so counts and shares are approximate.", "A shell's centre is the mean energy of the middle 80% of its filled states, over all its element's atoms, and its marks are the means around their 10% and 90% points. Its count includes its share of the bonds, so a formally empty shell has one too.", "Energies are from the Fermi level, and states are counted down to −17 eV. A shell may have gaps between its marks, so its centre is a mean and needn't be a level. Weight in a distant band can pull a mark far out, and the centre too.", "Densities of states are of both spins, and are converged to about 5%, except beside narrow peaks and in dips. Those at the Fermi level are averaged over about 0.1 eV, so beside a steep edge they take in its tail.", "The rest of the states lies in shells that aren't named, such as most elements' outer s, or in no orbital, as between the atoms. Most metals' empty p shells aren't projected on, so their neighbours' counts and shares take in part of that weight."], "values": {"filled_shells": {"Ti 3d": {"electrons_per_atom": 2.8, "centre_eV": -2.8, "lower_mark_eV": -7.7, "upper_mark_eV": -0.3}, "C 2p": {"electrons_per_atom": 3.4, "centre_eV": -3.41, "lower_mark_eV": -5.0, "upper_mark_eV": -2.5}, "As 4s": {"electrons_per_atom": 1.6, "centre_eV": -11.15, "lower_mark_eV": -12.7, "upper_mark_eV": -8.2}, "As 4p": {"electrons_per_atom": 3.7, "centre_eV": -3.29, "lower_mark_eV": -5.7, "upper_mark_eV": -0.7}, "S 3p": {"electrons_per_atom": 4.7, "centre_eV": -5.01, "lower_mark_eV": -6.8, "upper_mark_eV": -2.7}}, "states_at_the_fermi_level_per_eV_per_atom": 0.41, "mean_states_per_eV_per_atom_in_ranges_from_the_fermi_level": {"−1.5 to 0 eV": 0.35, "−0.3 to 0 eV": 0.64, "0 to 0.3 eV": 0.35, "0 to 1.5 eV": 0.42}, "shares_at_the_fermi_level_percent": {"Ti 3d": 81, "As 4p": 10, "C 2p": 3, "S 3p": 2, "the rest": 3}, "states_at_the_fermi_level_per_eV_per_atom_of_its_element": {"Ti 3d": 0.67, "C 2p": 0.057, "As 4s": 0.012, "As 4p": 0.33, "S 3p": 0.055}}, "structure": {"cell": {"a": 3.205, "c": 11.57}, "sites": [["Ti", "2g", 0, 0, 0.3535], ["Ti", "2h", "1/3", "2/3", 0.1591], ["C", "2i", "2/3", "1/3", 0.2564], ["As", "1a", 0, 0, 0], ["S", "1d", "1/3", "2/3", 0.5]], "relaxed_in": "r²SCAN", "starting_structure": "a calculated one from the Open Quantum Materials Database"}, "ground_state": {"method": "r²SCAN", "program": "our DFT code", "energy_above_hull_meV_per_atom": 8, "magnetic_order": "none"}, "notes_on_the_results": {"notes": ["Within 1.5 eV of the Fermi level the density of states, per eV and atom and averaged over about 0.1 eV, is highest (0.86) at −0.30 eV. It stays above half of that from −0.42 to −0.03 eV. Within 1.5 eV of the Fermi level it is lowest (0.16) at −1.35 eV."]}, "run_times": {"this_property": ["Our DFT code, r²SCAN single point with density of states (8 atoms, 507 k-points, 3,456-point k-mesh for the density of states): 47 s on 4 vCPUs (AMD EPYC)."]}}